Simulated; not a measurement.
{"formula": "CsGeBr3", "space_group": "R3m", "property": "the band gap in LAK, TASK, mTASK or HLE17, semilocal stand-ins for a hybrid", "method": {"name": "a meta-GGA made for gaps, starting from the crystal as relaxed in r²SCAN+rVV10", "program": "VASP 6.6.1", "settings": {"functional": "TASK"}, "run_in": "TASK", "in_general": "Each meta-GGA is self-consistent on the ground state's structure and magnetic order, without spin–orbit coupling. Against measured gaps, our mean signed errors for s–p semiconductors and for insulators over 4.5 eV were: TASK +0.1 and −0.5 eV, mTASK +0.4 and +0.5, LAK −0.2 and −2.4, HLE17 −0.3 and −1.7, and r²SCAN −0.6 and −2.5. All were low for oxides with empty d shells, and TASK averaged −0.7 in oxides and fluorides. VASP gives the levels, and our own scripts find the band edges. Any check in GPAW calls Libxc through a wrapper of our own for LAK and HLE17, and makes some of its PAW files afresh."}, "values": {"band_gap_in_TASK_in_eV": 1.78, "excess_of_the_least_direct_gap_over_the_band_gap_in_TASK_in_eV": 0}, "structure": {"cell": {"a": 7.827, "c": 9.849}, "sites": [["Cs", "3a", 0, 0, 0], ["Ge", "3a", 0, 0, 0.4767], ["Br", "9b", 0.1606, 0.8394, 0.3423]], "relaxed_in": "r²SCAN+rVV10", "starting_structure": "a calculated one from the Materials Project"}, "notes_on_the_results": {"notes": ["Band gap in TASK, by VASP, on the structure that r²SCAN+rVV10 gave: 1.78 eV, direct, at the zone-boundary point k = (0, 0, 1.5). Here k is in the reciprocal axes of the conventional cell.", "Band gap in r²SCAN+rVV10 itself, by our DFT code in the ground state: 1.20 eV, direct, at the zone-boundary point k = (0, 0, 1.5)."]}, "run_times": {"this_calculation": ["VASP, TASK ground state and band-edge search (5 atoms, 54 k-points): 68 s on 16 vCPUs (AMD EPYC)."]}}